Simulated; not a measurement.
{"formula": "RbKAgSb", "space_group": "P2_1/m", "property": "Bader charges", "method": {"name": "r²SCAN+rVV10, with Bader's analysis of the density", "program": "our DFT code", "known_error": "In our tests on over 100 crystals, our DFT code's and VASP's mean charges of an element differed by 0.01 e in the median, and by about 0.3 e at most, in perchlorates, where our DFT code's match a calculation with all the electrons."}, "notes": ["A Bader charge is not an oxidation state: in a salt it's usually smaller, and in an alloy it also counts how the atoms share the space.", "Our own script averages the atoms' charges, and gives any maximum of the density on a bond between two like atoms of a non-metal or metalloid to those atoms.", "The values leave out spin–orbit coupling.", "The remaining notes are on the crystal's structure and ground state.", "The gap in r²SCAN+rVV10 is typically 20 to 30% too narrow, by our tests."], "structure": {"cell": {"a": 6.491, "b": 6.281, "c": 7.081, "beta": 104.07}, "sites": [["Rb", "2e", 0.4553, 0.25, 0.8245], ["K", "2e", 0.8101, 0.25, 0.4958], ["Ag", "2a", 0, 0, 0], ["Sb", "2e", 0.2465, 0.25, 0.2727]], "relaxed_in": "r²SCAN+rVV10", "starting_structure": "a calculated one from the Open Quantum Materials Database"}, "values": {"mean_charges_e": {"Rb": 0.73, "K": 0.74, "Ag": -0.34, "Sb": -1.13}, "mean_basin_volumes_Å3": {"Rb": 30.9, "K": 24.3, "Ag": 33.4, "Sb": 51.4}}, "ground_state": {"method": "r²SCAN+rVV10", "program": "our DFT code", "energy_above_hull_meV_per_atom": 0, "magnetic_order": "none"}, "run_times": {"this_property": ["Our DFT code, r²SCAN+rVV10 single point with Bader charges (8 atoms, 150 k-points): 40 s on 4 vCPUs (Intel Xeon)."]}}